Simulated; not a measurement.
{"formula": "CuCdAlS3", "space_group": "Cm", "property": "refractive index and optical absorption", "method": {"name": "r²SCAN by independent particles, moved to HSE06's gap, without excitons, local fields, phonons or spin–orbit coupling", "program": "dft", "known_error": "In our tests on 54 crystals with direct gaps over 1.2 eV, it missed the refractive index measured below the gap by 3% on average, while Abbe numbers were about a quarter too high, and absorption near the edge was often only half the measured."}, "notes": ["The onsets share the error of HSE06's gap. In our tests on 80 compounds of Cu or Ag, HSE06 missed the measured gap by 0.35 eV on average, and was usually too narrow.", "The remaining notes are on the crystal's structure and ground state.", "r²SCAN puts Cu's and Ag's filled d levels too high, so such a compound's gap is typically 0.6 to 1.1 eV too narrow, and can close."], "caution": "Some of these results are doubtful; see the notes after them.", "values": {"refractive_index_at_long_wavelengths": 2.37, "electronic_permittivity": 5.61, "refractive_index_at_589_nm": 2.54, "refractive_index_at_589_nm_by_polarisation": {"along b": 2.51, "along a": 2.53, "perpendicular to the ab plane": 2.57}, "birefringence_at_long_wavelengths": 0.063, "birefringence_at_589_nm": 0.064, "abbe_number": null, "onset_of_direct_absorption_at_1_per_μm_eV": 2.25, "onset_above_band_gap_eV": 0.32, "onset_of_direct_absorption_at_10_per_μm_eV": 3.45, "direct_absorption_at_589_nm_per_μm": 0.82, "efficiency_of_an_ideal_solar_cell_0.5_μm_thick_by_direct_absorption_percent": 17.7}, "structure": {"cell": {"a": 12.813, "b": 3.835, "c": 5.529, "beta": 115.35}, "sites": [["Cu", "2a", 0, 0, 0], ["Cd", "2a", 0.3313, 0, 0.3164], ["Al", "2a", 0.6576, 0, 0.6324], ["S", "2a", 0.15, 0, 0.8636], ["S", "2a", 0.5086, 0, 0.2318], ["S", "2a", 0.8285, 0, 0.6115]], "relaxed_in": "r²SCAN", "starting_structure": "a calculated one, made by putting other elements into a structure from the Materials Project or the Crystallography Open Database and relaxing it with the learned potential PET-OMat"}, "ground_state": {"method": "r²SCAN", "program": "dft", "energy_above_hull_meV_per_atom": 28, "magnetic_order": "none"}, "notes_on_the_results": {"notes": ["Every transition is moved up by 0.85 eV, which makes the least direct gap 1.94 eV, as in HSE06. That is also its band gap, to within 0.02 eV.", "The transition across r²SCAN's least direct gap, at Γ, is weak: its Kane energy 2|p|²/m is 0.79 eV, as a mean over polarisations. The first transition at that point whose mean Kane energy is 1 eV or more lies 0.41 eV higher.", "Direct absorption that is under 1 per μm, but can still matter in a thick piece, begins at the least direct gap of 1.94 eV.", "Some polarisation reaches 1 per μm at 1.97 eV, and at 2.45 eV all of them do, a spread of 0.48 eV.", "Up to 9 eV, the mean ε₂, smoothed, has a peak of 9.2 at 7.6 eV.", "Light of 589 nm lies above the direct gap, so the index there is the real part of a complex one, which we haven't tested and which can change fast with the wavelength. The mean index rises by 0.1090 from 656 to 486 nm, for an Abbe number of 14.1, which doesn't count, since the crystal absorbs at or near those wavelengths.", "Sunlight (AM1.5G) offers 16.2 mA/cm² above the band gap of 1.93 eV, of which a film 500 nm thick on a mirror, with no reflection at its front, absorbs 11.8. With only the radiative loss of a perfect absorber with that gap, a film's efficiency would be 17.7%."]}, "run_times": {"this_property": ["HSE06 single point with band energies (6 atoms, 135 k-points, bands at 1 k-point): 75 s on 16 vCPUs (Intel Xeon).", "r²SCAN single point with independent-particle optics, 2 runs (6 atoms, 135 k-points): 12 s (1 k-point for the optics, 10 empty bands) and 5.7 min (25 empty bands) on 4 vCPUs (AMD EPYC).", "Together these used 44 vCPU-minutes."]}}